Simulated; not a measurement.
{"formula": "Cs2U2O5F2", "space_group": "C2/m", "property": "magnetic ground state among collinear orders", "method": {"name": "r²SCAN+U (U = 1 eV on uranium)", "program": "dft", "known_error": "On oxides and halides of Ce and uranium we have tested it on only two measured magnets, which are too few to give its error."}, "notes": ["The moments are spins alone, and a site's is that within a sphere whose radius is about 0.4 of its atom's shortest bond.", "A label such as O2 counts that element's sites, in the structure's order.", "The values with spin–orbit coupling rest on a further run, with no atom moved and the spins started along c. All the others leave it out. A small change in an actinide's spin doesn't show that the coupling matters little.", "The moments on uranium are the spins alone, without the orbital moment, which opposes the spin and is usually as large or larger. The real moments on uranium, and their order, may be quite different, or they may vanish.", "In our tests on UO₂, CeO₂ and CeF₃, the gap in r²SCAN+U was about 1 to 3 eV too narrow (against the measured gaps in Chen and Kaltsoyannis, J. Phys. Chem. C 126, 11426, 2022; Lukens et al., Chemical Science, 2023; and Itoh et al., Journal of Luminescence, 2009).", "With spin–orbit coupling a gap in r²SCAN+U is usually too narrow, so it needn't be nearer the real one than the gap without."], "caution": "Some of these results are doubtful; see the notes after them.", "values": {"magnetic_order": "antiferromagnetic", "kind_of_order_is_decided_in_this_method": true, "net_moment_μB_per_formula_unit": 0.0, "site_moments_μB": {"U": [0.81, -0.81], "O2": [0.05, -0.05]}, "with_spin_orbit": {"sizes_of_spin_moments_μB": {"U": 0.75}}, "without_it_on_the_same_k_points": {"sizes_of_spin_moments_μB": {"U": 0.81}}, "list_of_orders": [{"order": "the ground state's order (spins opposed in all of the U–U pairs at 3.63 Å, all at 4.30 Å, none at 4.34 Å and all at 7.39 Å)", "energy_meV_per_magnetic_atom": -5.0}, {"order": "spins opposed in all of the U–U pairs at 3.63 Å, all at 4.30 Å, none at 4.34 Å and none at 7.39 Å", "energy_meV_per_magnetic_atom": -4.9}, {"order": "spins opposed in half of the U–U pairs at 3.63 Å, all at 4.30 Å, all at 4.34 Å and all at 7.39 Å", "energy_meV_per_magnetic_atom": -3.0}, {"order": "spins opposed in half of the U–U pairs at 3.63 Å, all at 4.30 Å, all at 4.34 Å and none at 7.39 Å", "energy_meV_per_magnetic_atom": -3.0}, {"order": "parallel spins", "energy_meV_per_magnetic_atom": 0}]}, "structure": {"cell": {"a": 14.408, "b": 4.343, "c": 7.826, "beta": 112.85}, "sites": [["Cs", "4i", 0.3951, 0, 0.5835], ["U", "4i", 0.1502, 0, 0.0051], ["O", "2a", 0, 0, 0], ["O", "4i", 0.2026, 0, 0.2686], ["O", "4i", 0.3118, 0, 0.0068], ["F", "4i", 0.0823, 0, 0.7034]], "relaxed_in": "r²SCAN+U (U = 1 eV on uranium)", "starting_structure": "a calculated one, made by putting other elements into a structure from the Materials Project or the Crystallography Open Database and relaxing it with the learned potential PET-OMat"}, "ground_state": {"method": "r²SCAN+U", "program": "dft", "energy_above_hull_meV_per_atom": 37}, "notes_on_the_results": {"notes": ["By their coarse meshes of k-points, the list's energies can be several meV off.", "Spins are opposed in all of the U–U pairs at 3.63 Å and in all at 4.30 Å. The spins form alternating (100) layers, 2.6 to 4.0 Å apart. The pairs that O bridges at over 140° are U–O–U at 4.30 Å (180°), all opposed; and U–O–U at 4.34 Å (150°), all parallel.", "This is the lowest state found from 13 collinear starts. The list's distances and energies, per U, are from rougher runs with fewer k-points, on the structure relaxed from parallel spins. With the full k-points, and relaxed only where that promised a gain, this state lies 5.0 meV per U below parallel spins. Relaxing this order promised next to no gain, so its structure is the one to which the parallel start relaxed. The list leaves out further states, from −3.0 up.", "The electrons with a U may settle in several states, and this is the lowest that a search found in this cell."]}}